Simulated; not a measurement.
{"formula": "KF·2H2O", "space_group": "Pmc2_1", "property": "point defect", "of": {"defect": "Ba on K's site"}, "method": {"name": "r²SCAN+rVV10 supercell at one k-point, searched from several starting structures in PBEsol, relaxed in VASP, given its energies by single points in our DFT code, corrected for its size, and set against HSE06's band edges", "program": "VASP 6.6.1 for the supercells' structures, with our DFT code for their energies, our DFT code for the band edges and the permittivity, and pydefect 0.10.1 for the correction", "known_error": "Twenty donors' levels were 0.15 eV from measured ones on average, but the seven deeper than 0.1 eV were 0.4 off and the worst 1.4; formation energies were 0.5 eV off for Schottky and Frenkel pairs, nearly all in halides, and a like calculation of neutral oxygen vacancies was 0.8 eV off. All those tests but the oxygen vacancies' had VASP's energies for the supercells, and not our DFT code's. The cells weren't relaxed again in our DFT code, which would usually change the energies only slightly."}, "notes": ["Charges from +1 to −1 were calculated, in a supercell of 64 atoms whose images lie 9.6 Å apart. There, at one mean-value k-point, away from Γ, VASP relaxed ten defect structures with PBEsol, and then, with r²SCAN+rVV10, the best at each charge that the defect held. A relaxation stops, often at its first step in the second functional, once it is predicted to gain under 4 meV more in the first or 8 meV in the second, and that gain is counted. One that runs out of steps may have up to 50 meV left. The size correction (after Kumagai and Oba) uses a static permittivity of 3.7 to 4.6 by axis.", "The remaining notes are on the crystal's structure and ground state.", "The gap in r²SCAN+rVV10 is typically 20 to 30% too narrow, by our tests."], "caution": "Some of these results are doubtful; see the notes after them.", "structure": {"cell": {"a": 4.054, "b": 5.099, "c": 8.654}, "sites": [["K", "2a", 0, 0.1093, 0], ["O", "2a", 0, 0.3009, 0.2903], ["O", "2b", 0.5, 0.2068, 0.6048], ["H", "2b", 0.5, 0.2739, 0.7106], ["H", "2b", 0.5, 0.3621, 0.5386], ["H", "4c", 0.1906, 0.4054, 0.3228], ["F", "2b", 0.5, 0.4028, 0.893]], "relaxed_in": "r²SCAN+rVV10", "starting_structure": "a calculated one from the Materials Project"}, "values": {"host_band_gap_eV": 7.27, "stable_charges": [1, 0], "further_charges_may_be_stable": true, "transition_levels": [{"charges": "+1/0", "above_valence_band_eV": null, "below_conduction_band_eV": null}], "formation_energy_with_fermi_level_at_valence_band_top_eV": {"+1": -3.08, "0": null}, "formation_energy_with_fermi_level_in_mid_gap_eV": 0.55, "growth_for_these_energies": {"favours_the_defect": "most", "chemical_potentials_from_elements_at_0_K_eV": {"Ba": -5.38, "K": -2.31}, "in_equilibrium_with": ["H₂ gas at 1000 K and 1 bar", "solid BaF₂ from the Materials Project", "solid KOH·4H₂O from the Materials Project", "solid KOH·2H₂O from the Materials Project"]}}, "ground_state": {"method": "r²SCAN+rVV10", "program": "our DFT code", "energy_above_hull_meV_per_atom": 0, "magnetic_order": "none"}, "notes_on_the_results": {"notes": ["Aligned by the mean electrostatic potential, HSE06's valence-band top lies 0.94 eV below r²SCAN+rVV10's, and its conduction-band bottom 0.50 eV above r²SCAN+rVV10's, whose gap is 5.83 eV with the supercell's settings. Unless it is said below, a deep level stays put while those edges move, so its depth changes by that edge's shift.", "The formation energies and levels are from single points in our DFT code with r²SCAN+rVV10, at the same k-point, on the structures that VASP relaxed: the perfect cell's and the defect's at charges of +1 and −1. The elements' energies are our DFT code's too, as the chemical potentials are. The structures, the spins, the orbitals that decide which states count and the band masses are VASP's. So are r²SCAN's own gap and band edges above.", "The level (+1/0) isn't settled: at a charge of 0, no state was found that holds its electron, but with a calculated band mass of 0.56 free-electron masses that would be bound too tightly for a hydrogen-like model. It isn't known whether the defect can turn negative.", "At a charge of +1, it has 2 F at 2.60 Å, 4 O at 2.68 to 2.73 Å and 8 H at 3.02 to 3.29 Å, where K had 2 F at 2.68 Å, 4 O at 2.70 to 2.77 Å and 8 H at 3.01 to 3.27 Å.", "At a charge of −1 the extra electrons spread widely from each of the search's usual starting structures that settled in PBEsol, whose conduction band lies too low. So four distorted starting structures were relaxed again at a k-point where that band lies 0.97 eV higher. None gave a settled structure with those electrons localised in the gap. A DX centre isn't ruled out.", "These further numbers aren't settled. With a calculated band mass of 0.56 free-electron masses, a hydrogen-like model would bind the electron at a charge of 0 by roughly 0.47 eV, though it doesn't hold for so tight an orbit.", "These numbers aren't settled, and are only for information. With the Fermi level at the valence-band top, the formation energy came out at 3.94 eV or less at a charge of 0. A bound isn't a run's energy, but that of the next charge with a weakly bound carrier added.", "With the Fermi level at the valence-band top, the formation energy is 12.10 eV at a charge of −1. By these runs that charge is never stable, and in a larger cell the defect may not keep it.", "F₂, H₂ and O₂ are taken as no richer than at 1000 K and 1 bar, and all else is at 0 K. With the Fermi level less than 3.08 eV above the valence-band top its energy is below zero, so it would form until it had pushed the Fermi level back.", "Only the nearest neighbours are listed, so longer bonds may be left out. HSE06 often makes so wide a gap too narrow, by a few tenths of an eV or, in the widest, by over 2 eV, so levels may lie further from one edge or both than is given, and one just inside the true gap may be missed. The edges' error also passes into the formation energies of charged states, and of those with a shallow or localised carrier."]}, "run_times": {"this_property": ["Our DFT code, r²SCAN single point, 2 runs (16 atoms): 8 s (48 k-points) and 15 s (210 k-points) on 4 vCPUs (AMD EPYC).", "Our DFT code, r²SCAN single point with band energies (16 atoms, 48 k-points, bands at 85 k-points): 7 s on 16 vCPUs (AMD EPYC).", "Our DFT code, r²SCAN single point with band energies, 2 runs (16 atoms, 48 k-points): 8 s (bands at 8 k-points) and 10 s (bands at 16 k-points) on 4 vCPUs (AMD EPYC).", "Our DFT code, HSE06 single point (16 atoms, 32 k-points): 20 s on 16 vCPUs (Intel Xeon).", "Our DFT code, r²SCAN single point with band energies (16 atoms, 108 k-points, bands at 4 k-points): 14 s on 4 vCPUs (Intel Xeon).", "Our DFT code, r²SCAN DFPT Γ-point phonons, permittivity and Born charges with their ground state (16 atoms, 48 k-points, further k-points of its own for the field's response): 39 s on 4 vCPUs (AMD EPYC 9R45).", "pydefect, finite-size charge corrections, 10 runs: 2 to 3 s each on 4 vCPUs (AMD EPYC), summing to 21 s.", "Our DFT code, r²SCAN+rVV10 single point, 3 runs (64 atoms, 1 k-point): from 10 s to 13 s (both of those: charged cell) on 4 vCPUs (Intel Xeon), summing to 35 s.", "Our DFT code, r²SCAN+rVV10 single point with band energies (16 atoms, 108 k-points, bands at 4 k-points): 10 s on 4 vCPUs (Intel Xeon).", "Its runs, timed or not, include those on the perfect crystal, and any on an element, but not those behind its hull of competing phases."]}}